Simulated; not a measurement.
{"formula": "Cs3Rb2NpO6", "space_group": "C2/m", "property": "relaxed structure and formation energy", "method": {"name": "r²SCAN", "program": "dft", "known_error": "On compounds of Pa to Cm in our tests, with or without rVV10, it missed over 50 measured formation enthalpies by 0.07 to 0.08 eV per atom and 147 volumes by 2.2% on average."}, "notes": ["A learned potential took the relaxation's first steps, and DFT finished it. No distortion of lower symmetry was looked for, except any that an order of spins or orbitals brings, so the crystal may be unstable against one.", "The values with spin–orbit coupling rest on a further run, with no atom moved. All the others leave it out. With Pa to Cm we haven't tested the coupling's effect on the formation energy against measurement, and it can differ much between functionals and between programs.", "The hull is built from a list of measured and predicted phases of these elements, in the same method. Most of those were relaxed by a learned potential and then loosely by DFT, which in a few left the potential's cell as it was.", "In our tests the cohesive energies of Th to Cm missed by up to 1 eV per atom.", "A label such as Cs1 counts that element's sites, in the structure's order.", "The formation energy is relative to bcc Cs, bcc Rb, α-Np and O₂ molecules.", "Our list of phases has no other structure of this formula, so none was compared.", "Neptunium has no stable isotope, so this crystal is radioactive.", "Where empty 5f levels set the gap, that in r²SCAN can be far narrower than a hybrid functional's, and we haven't tested it against measurement.", "With spin–orbit coupling a gap in r²SCAN is usually too narrow, so it needn't be nearer the real one than the gap without."], "values": {"formation_energy_eV_per_atom": -2.164, "energy_above_hull_meV_per_atom": 0, "cohesive_energy_eV_per_atom": 4.24, "band_gap_eV": 1.54, "gap_is_direct": true, "least_direct_gap_eV": 1.54, "density_g_per_cm3": 5.64, "volume_Å3_per_atom": 22.13, "magnetic_order": "none", "formation_energy_with_spin_orbit_eV_per_atom": -2.197, "band_gap_with_spin_orbit_eV": 1.23, "least_direct_gap_with_spin_orbit_eV": 1.25, "dimensions_of_bonding": 3, "is_polar": false, "nearest_neighbours_Å": {"Np–O": 2.03, "Rb–O": 2.89, "Cs–O": 2.92}, "neighbours": {"Cs1": "6 O (4 at 2.94 and 2 at 3.55 Å)", "Cs2": "6 O (2 at 2.92, 2 at 2.93 and 2 at 3.56 Å)", "Rb": "6 O (2 at 2.89, 2 at 2.91 and 2 at 2.93 Å)", "Np": "6 O (4 at 2.03 and 2 at 2.05 Å) [NpO₆ octahedron]", "O1": "1 Np at 2.05 Å, 3 Cs (2 at 2.92 and 1 at 3.55 Å) and 2 Rb at 2.93 Å", "O2": "1 Np at 2.03 Å, 2 Rb at 2.89 and 2.91 Å and 3 Cs (1 at 2.93, 1 at 2.94 and 1 at 3.56 Å)"}, "shortest_distances_of_other_pairs_Å": {"Cs–Cs": 3.9, "Rb–Rb": 3.94, "Cs–Rb": 3.95, "Rb–Np": 3.96, "Cs–Np": 4.0}, "lowest_mixture_of_other_formulas": [{"formula": "Cs5NpO6", "space_group": "C2/m", "share_of_atoms": 0.6, "formation_energy_eV_per_atom": -2.16, "structure_is_by_analogy": true}, {"formula": "Rb5NpO6", "space_group": "C2/m", "share_of_atoms": 0.4, "formation_energy_eV_per_atom": -2.163, "structure_is_by_analogy": true}], "energy_above_that_mixture_meV_per_atom": -3}, "structure": {"cell": {"a": 6.87, "b": 11.848, "c": 6.893, "beta": 108.77}, "sites": [["Cs", "2a", 0, 0, 0], ["Cs", "4g", 0, 0.3294, 0], ["Rb", "4h", 0, 0.1662, 0.5], ["Np", "2d", 0, 0.5, 0.5], ["O", "4i", 0.3215, 0, 0.6875], ["O", "8j", 0.1808, 0.3794, 0.6788]], "relaxed_in": "r²SCAN", "before_relaxation": {"source": "a calculated one from the Alexandria database", "space_group": "C2/m", "cell": {"a": 6.951, "b": 12.023, "c": 6.973, "beta": 108.9}, "sites": [["Cs", "2a", 0, 0, 0], ["Cs", "4g", 0, 0.3328, 0], ["Rb", "4h", 0, 0.1666, 0.5], ["Np", "2d", 0, 0.5, 0.5], ["O", "4i", 0.3221, 0, 0.6867], ["O", "8j", 0.1801, 0.3803, 0.6791]]}}, "notes_on_the_results": {"notes": ["No moments survive from a start with parallel spins.", "The band gap is direct, at the zone-boundary point k = (0.5, 0.5, −0.5). The conduction bands are as low at the zone-boundary point k = (0, 1, 0.5), to within 0.01 eV. Here k is in the reciprocal axes of the conventional cell."]}, "run_times": {"relaxation_and_ground_state": ["The learned potential PET-OMat, first guess at the structure, which DFT may not use (12 atoms): 7 s on 4 vCPUs (Intel Xeon).", "r²SCAN single point, 3 runs (12 atoms): from 16 s (3×3×3 k-mesh) to 31 s (32 k-points, spin-polarised) on 4 vCPUs (Intel Xeon), summing to 77 s.", "r²SCAN single point (12 atoms, 32 k-points, spin-polarised): 50 s on 16 vCPUs (Intel Xeon).", "r²SCAN relaxation (12 atoms, 32 k-points, 4 steps): 69 s on 4 vCPUs (Intel Xeon).", "r²SCAN single point with band energies (12 atoms, 32 k-points, bands at 70 k-points): 12 s on 16 vCPUs (Intel Xeon).", "r²SCAN single point with band energies (12 atoms, 32 k-points, bands at 13 k-points): 12 s on 4 vCPUs (Intel Xeon).", "r²SCAN+SOC single point with band energies, 2 runs (12 atoms, 3×3×3 k-mesh): 21 s (bands at 10 k-points) and 5.0 min (with a search for the band edges over many further k-points) on 16 vCPUs.", "Together these used 1.9 vCPU-hours."]}}